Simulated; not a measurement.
{"formula": "W2Rh9Pt", "space_group": "P4/mmm", "property": "electric field gradients and quadrupole couplings", "method": {"name": "r²SCAN", "program": "dft", "known_error": "These runs use's own PAW data, which differ from the ground state's."}, "notes": ["The gradients are for atoms at rest. Vzz is the tensor's principal value of largest size. A site's number counts its element's sites in the structure's order.", "Spin–orbit coupling is left out, which can move the gradients at and beside W and Pt. In our tests it moved some heavy elements' by next to nothing, and Bi's in Bi₂Se₃ by over half.", "We haven't compared a gradient at Pt with measurement, so the known error doesn't cover it."], "caution": "Some of these results are doubtful; see the notes after them.", "values": {"sites": {"W": {"Vzz_1e21_V_per_m2": null}, "Rh1": {"Vzz_1e21_V_per_m2": 1.72, "asymmetry": 0.0}, "Rh2": {"Vzz_1e21_V_per_m2": -2.49, "asymmetry": 0.1}, "Rh3": {"Vzz_1e21_V_per_m2": -2.51, "asymmetry": 0.0}, "Rh4": {"Vzz_1e21_V_per_m2": null}, "Pt": {"Vzz_1e21_V_per_m2": 3.46, "asymmetry": 0.0, "Vzz_axis": "along c"}}}, "structure": {"cell": {"a": 3.84, "c": 11.492}, "sites": [["W", "2g", 0, 0, 0.3286], ["Rh", "1c", 0.5, 0.5, 0], ["Rh", "2e", 0, 0.5, 0.5], ["Rh", "2h", 0.5, 0.5, 0.3359], ["Rh", "4i", 0, 0.5, 0.1738], ["Pt", "1a", 0, 0, 0]], "relaxed_in": "r²SCAN", "starting_structure": "a calculated one from the Alexandria database"}, "ground_state": {"method": "r²SCAN", "program": "dft", "energy_above_hull_meV_per_atom": 17, "magnetic_order": "none"}, "notes_on_the_results": {"notes": ["In 10²¹ V/m², Vzz comes out as +0.08 (asymmetry 0.00) at W and −0.25 (asymmetry 1.00) at Rh4. That isn't given as a value, since it changes much with the k-points.", "At Pt, a coarser mesh of k-points changes the gradient by 9%.", "By Löwdin's projections in the DFT code, Pt's d orbitals hold 8.94 electrons, and dxy + dx²−y² − (dxz + dyz)/2 − dz² is −0.04, with z along the axis of Vzz. These counts move charge from anions to cations, so they compare only between sites with like neighbours, and to about 0.03 electron. A positive imbalance makes Vzz more positive, but uneven p orbitals, which aren't counted, often outweigh it.", "The gradient at Pt is what is left of large parts that cancel.", "At Rh1, Rh2 and Rh3, a coarser mesh of k-points may change the gradient by up to a quarter, or by 0.04 × 10²¹ V/m² where it is small.", "Where the asymmetry is near 1, Vzz's sign and axis say little."]}, "run_times": {"this_property": ["r²SCAN single point with electric field gradients (12 atoms, 1,152 k-points): 2.0 min on 4 vCPUs (Intel Xeon).", "r²SCAN single point with electric field gradients on a coarser k-mesh as a check (12 atoms, 486 k-points): 52 s on 4 vCPUs (Intel Xeon).", "r²SCAN single point (12 atoms, 486 k-points): 33 s on 4 vCPUs (AMD EPYC).", "Together these used 14 vCPU-minutes."]}}